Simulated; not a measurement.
{"formula": "Lu6WO12", "space_group": "R-3", "property": "effective masses", "method": {"name": "r²SCAN without spin–orbit coupling or phonons, as the bare bands' conductivity masses, averaged over each edge's carriers at 300 K", "program": "The DFT code and BoltzTraP2 26.3.1"}, "notes": ["A carrier's mass is the harmonic mean over directions.", "The distance to the next band is the least at one k-point, among the states within 0.1 eV of the edge.", "Spin–orbit coupling on its heavy atoms can change the masses markedly.", "r²SCAN puts lutetium's filled 4f level too high, so it may form the valence top here or mix into it, where a real crystal's doesn't.", "Coordinates of k are in the reciprocal axes of the conventional cell.", "The remaining notes are on the crystal's structure and ground state.", "In a wide-gap oxide of Ti, V, Nb, Ta, Mo or W, the gap in r²SCAN is typically 0 to 15% below the measured edge of absorption, by our tests.", "With spin–orbit coupling a gap in r²SCAN is usually too narrow, so it needn't be nearer the real one than the gap without."], "caution": "Some of these results are doubtful; see the notes after them.", "values": {"electron_mass_mₑ": 6.2, "electron_masses_by_direction_mₑ": {"in the ab plane": 10, "along c": 3.5}, "electron_density_of_states_mass_mₑ": 11, "effective_density_of_conduction_states_at_300_K_per_cm3": 9e+20, "conduction_bottom_at": "near k = (0.02, 0.92, 0.02)", "distance_to_the_next_conduction_band_eV": 0.09, "hole_mass_mₑ": 3.7, "hole_masses_by_direction_mₑ": {"in the ab plane": 2.9, "along c": 8.2}, "hole_density_of_states_mass_mₑ": 11, "effective_density_of_valence_states_at_300_K_per_cm3": 8.9e+20, "valence_top_at": "near k = (0.4, −0.33, 0.23)", "distance_to_the_next_valence_band_eV": 0.0}, "structure": {"cell": {"a": 9.601, "c": 9.118}, "sites": [["Lu", "18f", 0.0395, 0.2535, 0.6422], ["W", "3a", 0, 0, 0], ["O", "18f", 0.0301, 0.2209, 0.3981], ["O", "18f", 0.0338, 0.1836, 0.8852]], "relaxed_in": "r²SCAN", "starting_structure": "a calculated one from the Alexandria database"}, "ground_state": {"method": "r²SCAN", "program": "dft", "energy_above_hull_meV_per_atom": 0, "magnetic_order": "none"}, "notes_on_the_results": {"notes": ["With spin–orbit coupling the valence top is at Γ, so the holes' masses may differ from these."], "on_the_method": {"known_error": "We have no test on bands as narrow as its electrons' and holes', whose masses depend strongly on the functional, and whose real carriers often hop as small polarons."}}, "run_times": {"this_property": ["r²SCAN single point with band energies, 5 runs (19 atoms, 54 k-points): from 9 s (bands at 46 k-points) to 24 s (bands at 320 k-points) on 16 vCPUs (AMD EPYC), summing to 94 s.", "r²SCAN single point with band energies (19 atoms, 54 k-points, bands at 2 k-points): 9 s on 4 vCPUs (AMD EPYC).", "BoltzTraP2, band interpolation and Boltzmann transport (19 atoms, 8 bands, 555 irreducible k-points): 9 s on 4 vCPUs (AMD EPYC).", "Together these used 26 vCPU-minutes."]}}